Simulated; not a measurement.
{"material": "amorphous Al₀.₆Be₀.₄O₁.₃ on 4H-SiC", "family": "amorphous insulators on GaN and silicon carbide", "design": {"channel": "4H-SiC", "host": "Al", "guest": "Be", "share": 0.4, "nitrogen": 0}, "what": "one cell of amorphous Al₀.₆Be₀.₄O₁.₃", "formula": "Al34Be23O74", "method": "Quenched from the melt with the learned potential PET-MAD, which also gave the vibrations, and relaxed with its cell in r²SCAN (our DFT code). The gap with vibrations is from one snapshot, so its difference from the gap at rest is noisy. A gap is at Γ. It passes over one filled level for every 20 anions, and up to as many empty ones that are spread over fewer than ten atoms. The optical permittivity is from r²SCAN in VASP.", "check_against_measurements": {"summary": "Barriers for holes were compared with 18 photoemission values from three groups, mostly of simple oxides on GaN. A change of insulator within one group's values was 0.63 eV off, against 1.03 eV for predicting no change, but among the metal oxides alone it was hardly better than predicting no change. Barriers for electrons failed the same check (1.6 eV off, no better than no change), and oxynitrides, the interface's own dipole and the other properties are unchecked.", "properties": {"barrier for holes": {"bar": "missed, with an error in a change of 0.63 eV, where 0.5 was allowed and predicting no change gives 1.03", "least_change_taken_as_resolved": "0.65 eV"}}, "failed": {"barrier for electrons": "an error in a change of 1.63 eV, against a bar of 0.50 and 1.60 for predicting no change"}}, "known_limit": "Against 12 measured cases on GaN and SiC, ten of this method's conduction edges were within about 0.8 eV, as often high as low. MgO's was about 3 eV too low, and that of an oxide of Al and Ti 1.5 eV too high. So a change in the barrier for electrons between insulators was no better than predicting none.", "caveats": ["By our own rule, a cell is partly crystallised if its cations' strongest Bragg peak is over half a perfect crystal's. Glassy ones have 0.15 to 0.4 of it, and some lie between.", "The hybrid's gaps of these glasses can miss those of real films by about 2 eV either way. Silica's is 9.9 eV against a measured 8.9 (Afanas'ev and Stesmans, 2000), and MgO's barriers on GaN are 2.3 eV for holes and 0.1 for electrons, against a measured 1.2 and 2.8 (Supardan and colleagues, 2019)."], "quench_ps": 14.1, "partly_crystallised": false, "density_g_cm3": 2.521, "optical_permittivity_zz": 2.49, "gap_ev": {"r2scan": 4.712, "hse06": 5.811, "dielectric_dependent_pbe0": 8.071, "dielectric_dependent_pbe0_with_vibrations": 7.874}, "cations": {"Al": {"anions_around": 4.147, "median_bond_angstrom": 1.776}, "Be": {"anions_around": 3.522, "median_bond_angstrom": 1.609}}, "largest_force_left_ev_angstrom": 0.023, "structure_from_learned_potential": {"lattice_angstrom": [[11.518, 0.0, 0.0], [0.0, 11.518, 0.0], [0.0, 0.0, 11.518]], "sites_fractional": [["O", 0.3923, 0.686, 0.9058], ["O", 0.565, 0.5891, 0.7963], ["Al", 0.4159, 0.3027, 0.7445], ["O", 0.0512, 0.1582, 0.0888], ["O", 0.6891, 0.9295, 0.8006], ["Al", 0.3213, 0.1013, 0.3055], ["O", 0.7485, 0.3259, 0.4654], ["Be", 0.4159, 0.519, 0.1361], ["O", 0.8737, 0.5441, 0.5663], ["Al", 0.6105, 0.2692, 0.4141], ["O", 0.5533, 0.7811, 0.2661], ["Al", 0.1788, 0.6907, 0.6562], ["O", 0.2929, 0.2963, 0.8307], ["Al", 0.6671, 0.0386, 0.4017], ["O", 0.9099, 0.0028, 0.7043], ["Al", 0.5998, 0.9151, 0.1771], ["O", 0.639, 0.5325, 0.5683], ["Be", 0.3299, 0.5914, 0.9677], ["Al", 0.0513, 0.2464, 0.2215], ["O", 0.1732, 0.7178, 0.5014], ["Al", 0.5606, 0.1821, 0.1707], ["Al", 0.3002, 0.3776, 0.958], ["Al", 0.9542, 0.1688, 0.9666], ["Al", 0.0309, 0.517, 0.2678], ["O", 0.5301, 0.0398, 0.1187], ["O", 0.2789, 0.0514, 0.157], ["Al", 0.306, 0.3088, 0.2158], ["O", 0.0883, 0.6908, 0.915], ["O", 0.9601, 0.3878, 0.7202], ["Be", 0.1523, 0.8193, 0.9298], ["Al", 0.1005, 0.55, 0.8612], ["O", 0.3731, 0.5867, 0.4705], ["O", 0.3307, 0.6893, 0.6767], ["O", 0.909, 0.8087, 0.0429], ["O", 0.6687, 0.8601, 0.0526], ["O", 0.2573, 0.2867, 0.071], ["O", 0.8385, 0.4555, 0.1168], ["O", 0.6634, 0.4616, 0.9542], ["Al", 0.7642, 0.4379, 0.5745], ["Al", 0.9233, 0.0486, 0.5559], ["Be", 0.4027, 0.7009, 0.5568], ["Be", 0.5512, 0.3775, 0.968], ["O", 0.3248, 0.6141, 0.0994], ["Be", 0.4829, 0.4616, 0.2966], ["Be", 0.3963, 0.9813, 0.1407], ["Be", 0.2342, 0.9883, 0.8512], ["Al", 0.0509, 0.9396, 0.7373], ["O", 0.2999, 0.7452, 0.2881], ["O", 0.7042, 0.3817, 0.7037], ["O", 0.7176, 0.1609, 0.7744], ["O", 0.4021, 0.8166, 0.4854], ["O", 0.5709, 0.1411, 0.4881], ["O", 0.1568, 0.8058, 0.0825], ["Be", 0.5586, 0.9376, 0.7498], ["Al", 0.5817, 0.4741, 0.7012], ["Be", 0.3844, 0.8206, 0.9358], ["O", 0.0495, 0.9085, 0.8913], ["O", 0.946, 0.2014, 0.553], ["O", 0.6095, 0.9075, 0.4682], ["O", 0.4321, 0.4373, 0.0118], ["Be", 0.6672, 0.8262, 0.3765], ["O", 0.8748, 0.0365, 0.94], ["Be", 0.6068, 0.6582, 0.2267], ["O", 0.3228, 0.1146, 0.4606], ["Be", 0.9757, 0.4634, 0.0733], ["Al", 0.4446, 0.0888, 0.5566], ["Be", 0.515, 0.8629, 0.5545], ["O", 0.5401, 0.3182, 0.8321], ["Be", 0.6313, 0.6619, 0.5415], ["Be", 0.165, 0.4263, 0.4569], ["O", 0.0777, 0.8054, 0.6712], ["O", 0.1727, 0.0296, 0.7387], ["Al", 0.7722, 0.7458, 0.0643], ["O", 0.1697, 0.2338, 0.6447], ["O", 0.3897, 0.1988, 0.6426], ["O", 0.9329, 0.2265, 0.3044], ["O", 0.2693, 0.8668, 0.8817], ["O", 0.4238, 0.2127, 0.243], ["O", 0.5037, 0.8427, 0.838], ["O", 0.0497, 0.3935, 0.1781], ["O", 0.0089, 0.5985, 0.1379], ["Be", 0.8185, 0.5507, 0.2072], ["O", 0.5372, 0.73, 0.6168], ["Al", 0.857, 0.2193, 0.4277], ["Al", 0.2497, 0.6434, 0.3927], ["Al", 0.457, 0.6998, 0.7672], ["Al", 0.0539, 0.8209, 0.5137], ["O", 0.803, 0.0753, 0.4624], ["O", 0.2775, 0.3564, 0.4844], ["O", 0.7088, 0.7032, 0.4371], ["O", 0.1958, 0.2219, 0.2807], ["O", 0.0409, 0.969, 0.5156], ["Al", 0.182, 0.1805, 0.7919], ["Al", 0.0369, 0.2986, 0.6213], ["O", 0.7032, 0.9366, 0.2856], ["Al", 0.4025, 0.4389, 0.5051], ["O", 0.8576, 0.286, 0.9548], ["O", 0.0983, 0.5695, 0.7063], ["Al", 0.7953, 0.0417, 0.8029], ["O", 0.3971, 0.8554, 0.0772], ["O", 0.2382, 0.5075, 0.9126], ["O", 0.5361, 0.5495, 0.2144], ["Al", 0.4202, 0.8297, 0.3392], ["Be", 0.9417, 0.92, 0.965], ["O", 0.6177, 0.2869, 0.0717], ["O", 0.1553, 0.5271, 0.3574], ["Al", 0.0362, 0.7187, 0.056], ["O", 0.7374, 0.6589, 0.1818], ["O", 0.9459, 0.7551, 0.4402], ["Be", 0.6654, 0.2756, 0.7776], ["O", 0.0046, 0.4575, 0.9363], ["O", 0.7143, 0.6951, 0.9278], ["O", 0.0436, 0.2246, 0.8536], ["Be", 0.6511, 0.579, 0.8996], ["O", 0.0572, 0.4179, 0.5284], ["Al", 0.6414, 0.8304, 0.9053], ["Be", 0.9621, 0.3512, 0.8553], ["O", 0.6534, 0.1784, 0.2956], ["Be", 0.2747, 0.2249, 0.5517], ["O", 0.2389, 0.1001, 0.9215], ["Al", 0.2047, 0.1393, 0.0604], ["O", 0.4142, 0.9702, 0.2896], ["O", 0.5155, 0.3898, 0.4079], ["Al", 0.8547, 0.6412, 0.4437], ["Al", 0.7514, 0.3645, 0.0331], ["O", 0.3623, 0.4428, 0.2431], ["O", 0.8881, 0.546, 0.3242], ["O", 0.4444, 0.4255, 0.6523], ["Be", 0.9958, 0.4969, 0.6321], ["O", 0.489, 0.9697, 0.644], ["Al", 0.291, 0.7565, 0.134]]}, "structure_after_r2scan": {"lattice_angstrom": [[11.383, 0.118, 0.023], [0.118, 11.633, 0.032], [0.023, 0.032, 11.487]], "sites_fractional": [["O", 0.3935, 0.6866, 0.9081], ["O", 0.5672, 0.5887, 0.7959], ["Al", 0.4153, 0.3048, 0.7443], ["O", 0.0535, 0.1602, 0.0874], ["O", 0.6906, 0.9289, 0.8019], ["Al", 0.3209, 0.1035, 0.3059], ["O", 0.7469, 0.3243, 0.463], ["Be", 0.4145, 0.5193, 0.1358], ["O", 0.8699, 0.5421, 0.5668], ["Al", 0.6097, 0.2657, 0.4119], ["O", 0.5519, 0.7816, 0.2672], ["Al", 0.1766, 0.6896, 0.6572], ["O", 0.2907, 0.2987, 0.8302], ["Al", 0.6691, 0.036, 0.4009], ["O", 0.9105, 0.0046, 0.7032], ["Al", 0.5994, 0.9145, 0.178], ["O", 0.6341, 0.531, 0.5677], ["Be", 0.329, 0.5928, 0.9679], ["Al", 0.0523, 0.2475, 0.2199], ["O", 0.1721, 0.7162, 0.5022], ["Al", 0.562, 0.1801, 0.1694], ["Al", 0.2997, 0.3796, 0.9571], ["Al", 0.9538, 0.1683, 0.9665], ["Al", 0.0329, 0.5166, 0.267], ["O", 0.5303, 0.0397, 0.1184], ["O", 0.2782, 0.0545, 0.1569], ["Al", 0.3059, 0.3091, 0.2148], ["O", 0.0881, 0.6914, 0.9148], ["O", 0.9615, 0.3865, 0.7199], ["Be", 0.1519, 0.8201, 0.9313], ["Al", 0.0984, 0.5515, 0.861], ["O", 0.3758, 0.5886, 0.4704], ["O", 0.33, 0.688, 0.6781], ["O", 0.9074, 0.8091, 0.044], ["O", 0.6675, 0.8577, 0.0532], ["O", 0.2593, 0.2864, 0.069], ["O", 0.8383, 0.4532, 0.1198], ["O", 0.6639, 0.4615, 0.955], ["Al", 0.7612, 0.4361, 0.5707], ["Al", 0.9265, 0.0496, 0.5541], ["Be", 0.4016, 0.7025, 0.5578], ["Be", 0.5512, 0.3794, 0.9683], ["O", 0.3221, 0.6154, 0.1004], ["Be", 0.4828, 0.4599, 0.2951], ["Be", 0.395, 0.9817, 0.141], ["Be", 0.2377, 0.9887, 0.8501], ["Al", 0.0515, 0.9394, 0.74], ["O", 0.2978, 0.7474, 0.2894], ["O", 0.7051, 0.3792, 0.7013], ["O", 0.7132, 0.1593, 0.7739], ["O", 0.4, 0.8181, 0.4873], ["O", 0.5725, 0.1392, 0.4873], ["O", 0.1551, 0.8049, 0.0825], ["Be", 0.559, 0.9362, 0.7506], ["Al", 0.5807, 0.4723, 0.7038], ["Be", 0.3852, 0.8201, 0.9369], ["O", 0.0472, 0.9084, 0.893], ["O", 0.9478, 0.2007, 0.5493], ["O", 0.61, 0.9073, 0.4695], ["O", 0.4313, 0.4396, 0.0118], ["Be", 0.6667, 0.825, 0.3775], ["O", 0.8731, 0.0387, 0.9419], ["Be", 0.6048, 0.6582, 0.2293], ["O", 0.324, 0.1173, 0.4617], ["Be", 0.9761, 0.4625, 0.0731], ["Al", 0.4462, 0.0894, 0.5578], ["Be", 0.5139, 0.8631, 0.5555], ["O", 0.5402, 0.3225, 0.8321], ["Be", 0.6289, 0.6599, 0.5419], ["Be", 0.1664, 0.4279, 0.4559], ["O", 0.0767, 0.8071, 0.672], ["O", 0.171, 0.0303, 0.74], ["Al", 0.7722, 0.7431, 0.0659], ["O", 0.1713, 0.233, 0.643], ["O", 0.3939, 0.2011, 0.6433], ["O", 0.9305, 0.2274, 0.2993], ["O", 0.269, 0.8672, 0.882], ["O", 0.4244, 0.2118, 0.2431], ["O", 0.5047, 0.8413, 0.838], ["O", 0.0533, 0.3941, 0.1784], ["O", 0.0077, 0.5974, 0.1363], ["Be", 0.8174, 0.5488, 0.2088], ["O", 0.5374, 0.7315, 0.6184], ["Al", 0.8564, 0.2176, 0.4242], ["Al", 0.2502, 0.6439, 0.3927], ["Al", 0.4577, 0.7, 0.7681], ["Al", 0.052, 0.8205, 0.5139], ["O", 0.8056, 0.075, 0.4599], ["O", 0.2805, 0.3592, 0.4853], ["O", 0.7057, 0.7007, 0.4365], ["O", 0.1964, 0.2245, 0.2826], ["O", 0.0421, 0.967, 0.5087], ["Al", 0.1843, 0.1806, 0.7903], ["Al", 0.0365, 0.2979, 0.6182], ["O", 0.7042, 0.9332, 0.286], ["Al", 0.405, 0.4415, 0.5056], ["O", 0.8579, 0.2872, 0.9543], ["O", 0.0941, 0.5705, 0.7057], ["Al", 0.794, 0.0418, 0.8035], ["O", 0.3969, 0.8558, 0.0782], ["O", 0.2387, 0.5101, 0.9114], ["O", 0.5347, 0.5505, 0.216], ["Al", 0.4172, 0.8311, 0.3407], ["Be", 0.9393, 0.921, 0.9688], ["O", 0.6182, 0.2867, 0.072], ["O", 0.1568, 0.5293, 0.3574], ["Al", 0.036, 0.7181, 0.0566], ["O", 0.7366, 0.6573, 0.1834], ["O", 0.9424, 0.7539, 0.4449], ["Be", 0.6662, 0.2761, 0.7773], ["O", 0.0045, 0.4573, 0.9359], ["O", 0.7159, 0.6928, 0.9292], ["O", 0.0451, 0.2234, 0.8546], ["Be", 0.653, 0.5786, 0.9], ["O", 0.0566, 0.4172, 0.5264], ["Al", 0.6439, 0.8286, 0.9054], ["Be", 0.9641, 0.3508, 0.8553], ["O", 0.6556, 0.1752, 0.2941], ["Be", 0.2777, 0.228, 0.5505], ["O", 0.2486, 0.1003, 0.918], ["Al", 0.2083, 0.1413, 0.0558], ["O", 0.4133, 0.9703, 0.2902], ["O", 0.5158, 0.3882, 0.4064], ["Al", 0.8539, 0.6401, 0.4445], ["Al", 0.7517, 0.3646, 0.0356], ["O", 0.362, 0.441, 0.2406], ["O", 0.8892, 0.5458, 0.3252], ["O", 0.4426, 0.4269, 0.6537], ["Be", 0.9941, 0.4956, 0.6319], ["O", 0.4879, 0.9696, 0.6452], ["Al", 0.2914, 0.7576, 0.1351]]}, "run_times": ["r²SCAN and HSE06 on the channel's crystal in our DFT code (8 atoms): 8 s on 16 vCPUs (Intel Xeon).", "melt, quench and vibrations of the glass with PET-MAD, 6 runs (131 atoms): 3,506 to 3,653 s each on 4 vCPUs (AMD EPYC).", "r²SCAN relaxation of the glass in our DFT code, 6 runs (131 atoms): 141 to 347 s each on 16 vCPUs (AMD EPYC, Intel Xeon).", "levels of the glass in our DFT code, once with HSE06 and twice with dielectric-dependent PBE0, 6 runs (131 atoms): 194 to 247 s each on 16 vCPUs (AMD EPYC, Intel Xeon).", "melt and quench of the insulator on the channel with PET-MAD, 10 runs (302 atoms): 880 to 2,530 s each on 16 vCPUs (AMD EPYC, Intel Xeon).", "r²SCAN relaxation of the stack in our DFT code, 10 runs (398 atoms): 113 to 286 s each on 16 vCPUs (AMD EPYC, Intel Xeon)."]}